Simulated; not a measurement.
{"formula": "K4CdPu3O12", "space_group": "Im-3m", "property": "band gap", "method": {"name": "HSE06, without phonons or spin–orbit coupling", "program": "dft", "known_error": "We have no test on such magnets, and in our tests on four magnetic dioxides of actinides HSE06 missed the measured gap by 0.3 eV on average."}, "notes": ["Whether the gap is direct is left open, since the calculated cell is nearly 4 copies of a smaller one, whose bands it folds together.", "HSE06 with spin–orbit coupling isn't set up here for magnets.", "Spin–orbit coupling, which is left out, splits a partly filled f shell, and may change this gap markedly.", "The remaining notes are on the crystal's structure and ground state.", "A partly filled 5f shell has several states in r²SCAN, and a calculation can end in one that is up to 0.1 eV per atom above the lowest, with another gap and another ranking of the magnetic orders.", "r²SCAN puts the filled 5f levels of plutonium too high and the empty ones too low, so the real gap may be much wider than r²SCAN's, as it was by 1.5 to 2 eV in our tests of three dioxides.", "The ground state's two gaps alone don't show whether spin–orbit coupling has inverted the bands.", "r²SCAN can choose the wrong magnetic order, or give one to a crystal that really has none."], "caution": "The crystal's structure or ground state is in some doubt; see the notes after the results.", "values": {"band_gap_eV": 2.08, "gap_type": null, "least_direct_gap_eV": null, "band_gap_with_spin_orbit_eV": null}, "structure": {"cell": {"a": 8.471}, "sites": [["K", "8c", 0.25, 0.25, 0.25], ["Cd", "2a", 0, 0, 0], ["Pu", "6b", 0, 0.5, 0.5], ["O", "12d", 0.25, 0, 0.5], ["O", "12e", 0.2728, 0, 0]], "relaxed_in": "r²SCAN", "starting_structure": "a calculated one from the Alexandria database"}, "ground_state": {"method": "r²SCAN", "program": "dft", "energy_above_hull_meV_per_atom": 9, "band_gap_eV": 0.39, "band_gap_with_spin_orbit_eV": 0.12, "magnetic_order": "ferromagnetic"}, "notes_on_the_results": {"notes": ["The remaining notes are on the crystal's structure and ground state.", "The ground state's moments on plutonium are the spins alone, without the orbital moments that spin–orbit coupling brings. The real moments on plutonium, and their order, may be quite different, or they may vanish."]}, "run_times": {"this_property": ["HSE06 single point with band energies, 2 runs (20 atoms, 3×3×3 k-mesh, bands at 4 k-points, spin-polarised): 88 s to 2.6 min each on 16 vCPUs.", "PBEsol+U single point, 2 runs (20 atoms, 2×2×2 k-mesh, spin-polarised): 10 to 13 s each on 4 vCPUs (Intel Xeon).", "PBEsol+U search for the lowest filling of the orbitals (20 atoms, 2×2×2 k-mesh, spin-polarised, light settings): 3.1 min on 4 vCPUs (Intel Xeon).", "Together these used 80 vCPU-minutes."]}}